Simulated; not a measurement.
{"formula": "Sn3As2S6", "space_group": "P-3", "property": "relaxed structure and formation energy", "method": {"name": "r²SCAN+rVV10", "program": "dft"}, "notes": ["A learned potential took the relaxation's first steps, and DFT finished it. No distortion of lower symmetry was looked for, except any that an order of spins or orbitals brings, so the crystal may be unstable against one.", "The values with spin–orbit coupling rest on a further run, with no atom moved. All the others leave it out.", "The hull is built from a list of measured and predicted phases of these elements, in the same method. Most of those were relaxed by a learned potential and then loosely by DFT, which in a few left the potential's cell as it was.", "A label such as Sn1 counts that element's sites, in the structure's order.", "Our list of phases has no other structure of this formula, so none was compared."], "caution": "Some of these results are doubtful; see the notes after them.", "structure": {"cell": {"a": 6.926, "c": 6.605}, "sites": [["Sn", "1a", 0, 0, 0], ["Sn", "2d", "1/3", "2/3", 0.4071], ["As", "2d", "1/3", "2/3", 0.9042], ["S", "6g", 0.0921, 0.3578, 0.7272]], "relaxed_in": "r²SCAN+rVV10", "before_relaxation": {"source": "a calculated one from the Alexandria database", "space_group": "P-3", "cell": {"a": 7.06, "c": 6.67}, "sites": [["Sn", "1a", 0, 0, 0], ["Sn", "2d", "1/3", "2/3", 0.4178], ["As", "2d", "1/3", "2/3", 0.9118], ["S", "6g", 0.0839, 0.3638, 0.7354]]}}, "values": {"formation_energy_eV_per_atom": -0.27, "energy_above_hull_meV_per_atom": 156, "cohesive_energy_eV_per_atom": 3.45, "band_gap_eV": 0.48, "gap_is_direct": false, "least_direct_gap_eV": 1.02, "density_g_per_cm3": 4.23, "volume_Å3_per_atom": 24.94, "magnetic_order": "none", "formation_energy_with_spin_orbit_eV_per_atom": -0.263, "band_gap_with_spin_orbit_eV": 0.45, "least_direct_gap_with_spin_orbit_eV": 0.97, "dimensions_of_bonding": 3, "is_polar": false, "nearest_neighbours_Å": {"As–S": 2.27, "Sn–S": 2.87}, "neighbours": {"Sn1": "6 S at 2.87 Å [SnS₆ octahedron, angles 85 to 95°]", "Sn2": "6 S (3 at 2.87 and 3 at 3.00 Å) and 2 As at 3.28 and 3.32 Å", "As": "3 S at 2.27 Å and 2 Sn at 3.28 and 3.32 Å", "S": "1 As at 2.27 Å and 3 Sn (2 at 2.87 and 1 at 3.00 Å)"}, "lowest_mixture_of_other_formulas": [{"formula": "SnS2", "space_group": "P-3m1", "share_of_atoms": 0.818, "formation_energy_eV_per_atom": -0.521, "structure_is_from": "the Materials Project"}, {"formula": "As", "share_of_atoms": 0.182}], "energy_above_that_mixture_meV_per_atom": 156}, "notes_on_the_results": {"notes": ["With a gap as narrow as this crystal's, r²SCAN+rVV10 can put the wrong valley lowest, as it does in Ge.", "Through its 6 S, Sn1 shares corners with 12 Sn (Sn–S–Sn 110 to 154°) and 6 As. Through its 6 S, Sn2 shares a face with 1 As, edges with 3 Sn, and corners with 6 Sn (Sn–S–Sn 110 to 154°) and 3 As. Through its 3 S, As shares a face with 1 Sn, and corners with 6 Sn.", "The formation energy is relative to grey Sn, grey As and orthorhombic S₈.", "No moments survive from a start with parallel spins.", "The band gap is indirect, from Γ to a point near k = (0.25, 0.33, 0). The least direct gap lies at Γ. Here k is in the reciprocal axes of the conventional cell.", "In r²SCAN+rVV10, a gap as narrow as this crystal's is often half the real one, or less."], "on_the_method": {"known_error": "On compounds with a large volume per atom in our tests, it missed measured formation enthalpies by 0.06 eV per atom and volumes by 1.7% on average. Its competing phases and elements may have used any of our builds. Put on one zero, their energies agreed within 0.13 meV per atom in nine of ten, but about one magnetic run in fifty ended in another state."}}, "run_times": {"relaxation_and_ground_state": ["The learned potential PET-MAD, first guess at the structure, which DFT may not use (11 atoms): 14 s on 4 vCPUs (AMD EPYC).", "r²SCAN+rVV10 single point, 2 runs (11 atoms, 4×4×4 k-mesh): 7 s and 15 s (spin-polarised) on 4 vCPUs (AMD EPYC).", "r²SCAN+rVV10 relaxation, 2 runs (11 atoms): 7 s (150 k-points, 2 steps) and 12 s (81 k-points, 7 steps) on 16 vCPUs (AMD EPYC).", "r²SCAN+rVV10 single point with band energies, 2 runs (11 atoms, 96 k-points): 6 s (bands at 47 k-points) and 8 s (bands at 91 k-points) on 16 vCPUs (AMD EPYC).", "r²SCAN+rVV10 single point with band energies (11 atoms, 96 k-points, bands at 21 k-points): 13 s on 4 vCPUs (AMD EPYC).", "r²SCAN+rVV10+SOC single point with band energies (11 atoms, 4×4×4 k-mesh, bands at 10 k-points): 8 s on 16 vCPUs (AMD EPYC).", "Together these used 14 vCPU-minutes."]}}